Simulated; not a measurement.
{"formula": "Li2Tl2NpSe4", "space_group": "C2/m", "property": "refractive index and optical absorption", "method": {"name": "r²SCAN+rVV10 by independent particles, moved to HSE06's gap, without excitons, local fields, phonons or spin–orbit coupling", "program": "dft", "known_error": "In our test on PbTe, whose gap spin–orbit coupling nearly closes, this method falsely made it a solar cell of 28% efficiency."}, "notes": ["In a magnet one shift for all transitions is crude, and those within an ion's own shell, which colour many such crystals, are missing. With Tl and Np, spin–orbit coupling could lower the edge by anything from almost nothing to about 1.2 eV, and no value from this spectrum is corrected for that. If p, d or f levels of Tl and Np form a band edge, spin–orbit coupling mixes them, which can brighten a weak or forbidden transition, though not one that parity forbids, and can shrink the spread between polarisations. r²SCAN+rVV10 misplaces the f levels of Np, so the transitions from or to them are unreliable.", "Spin–orbit coupling, which is left out, splits a partly filled f shell, and may change the gap and this spectrum markedly.", "The onsets share the error of HSE06's gap. We have no test on such magnets, and in our tests on four magnetic dioxides of actinides HSE06 missed the measured gap by 0.3 eV on average.", "The remaining notes are on the crystal's structure and ground state.", "A partly filled 5f shell has several states in r²SCAN, and a calculation can end in one that is up to 0.1 eV per atom above the lowest, with another gap and another ranking of the magnetic orders.", "The ground state's moments on neptunium are the spins alone, without the orbital moments that spin–orbit coupling brings. The real moments on neptunium, and their order, may be quite different, or they may vanish.", "r²SCAN puts the filled 5f levels of neptunium too high and the empty ones too low, so the real gap may be much wider than r²SCAN's.", "The ground state's two gaps alone don't show whether spin–orbit coupling has inverted the bands.", "With spin–orbit coupling a gap in r²SCAN+rVV10 is usually too narrow, unless the bands are inverted, so it needn't be nearer the real one than the gap without.", "r²SCAN+rVV10 can choose the wrong magnetic order, or give one to a crystal that really has none."], "caution": "Some of these results are doubtful; see the notes after them.", "values": {"refractive_index_at_long_wavelengths": 2.67, "electronic_permittivity": 7.13, "refractive_index_at_589_nm": 3.04, "refractive_index_at_589_nm_by_polarisation": {"at 21° from c": 2.93, "along b": 3.05, "at 42° from a": 3.13}, "birefringence_at_long_wavelengths": 0.132, "birefringence_at_589_nm": 0.196, "abbe_number": null, "onset_of_direct_absorption_at_1_per_μm_eV": 2.2, "onset_above_band_gap_eV": 0.62, "onset_of_direct_absorption_at_10_per_μm_eV": 2.55, "direct_absorption_at_589_nm_per_μm": 0, "efficiency_of_an_ideal_solar_cell_0.5_μm_thick_by_direct_absorption_percent": 12.5}, "structure": {"cell": {"a": 15.271, "b": 4.216, "c": 7.638, "beta": 110.96}, "sites": [["Li", "4i", 0.3165, 0, 0.0108], ["Tl", "4i", 0.139, 0, 0.5603], ["Np", "2a", 0, 0, 0], ["Se", "4i", 0.1978, 0, 0.181], ["Se", "4i", 0.4843, 0, 0.2369]], "relaxed_in": "r²SCAN+rVV10", "starting_structure": "a calculated one from the Alexandria database"}, "ground_state": {"method": "r²SCAN+rVV10", "program": "dft", "energy_above_hull_meV_per_atom": 20, "magnetic_order": "antiferromagnetic"}, "notes_on_the_results": {"notes": ["Spin–orbit coupling takes much of r²SCAN+rVV10's gap, so this spectrum, which lacks it, may be far from the real one.", "Every transition is moved up by 0.97 eV, which makes the least direct gap 2.14 eV, as in HSE06. The band gap in HSE06 is 1.58 eV, and without phonons nothing is absorbed between the two.", "The transition across r²SCAN+rVV10's least direct gap is forbidden or nearly so: its Kane energy 2|p|²/m is under 0.01 eV. The first transition at that point whose mean Kane energy is 1 eV or more lies 1.82 eV higher.", "Some polarisation reaches 1 per μm at 2.18 eV, and at 2.35 eV all of them do, a spread of 0.16 eV. The first polarisation lies at 7° from a and the last nearly perpendicular to the ab plane, 87° apart.", "Up to 9 eV, the mean ε₂, smoothed by 0.1 eV, has a peak of 12 at 5.2 eV.", "The mean index rises by 0.3433 from 656 to 486 nm, for an Abbe number of 6.0, which doesn't count, since the crystal absorbs at or near those wavelengths.", "Sunlight (AM1.5G) offers 26.0 mA/cm² above the band gap of 1.58 eV, of which a film 500 nm thick on a mirror, with no reflection at its front, absorbs 10.8 by direct transitions. With only the radiative loss of a perfect absorber with that gap, a film's efficiency would be 12.5%. With so indirect a gap a real film also absorbs with a phonon's help, as silicon does, and could be far more efficient."]}, "run_times": {"this_property": ["HSE06 single point with band energies, with its SCF unconverged (18 atoms, 25 k-points, bands at 7 k-points, spin-polarised): 2.2 min on 16 vCPUs (AMD EPYC).", "HSE06 single point with band energies (18 atoms, 25 k-points, bands at 7 k-points, spin-polarised): 23 min on 16 vCPUs (Intel Xeon).", "HSE06 single point with band energies (18 atoms, 25 k-points, bands at 7 k-points, spin-polarised): 16 min on 32 vCPUs (Intel Xeon).", "PBEsol+U single point, 2 runs (18 atoms, 12 k-points, spin-polarised): 52 to 69 s each on 4 vCPUs (Intel Xeon).", "PBEsol+U search for the lowest filling of the orbitals (18 atoms, 12 k-points, spin-polarised, light settings): 8.9 min on 4 vCPUs (Intel Xeon).", "r²SCAN+rVV10 single point with independent-particle optics, 2 runs (18 atoms, 108 k-points, spin-polarised): 4.8 min (1 k-point for the optics, 52 empty bands) and 32 min (108 empty bands, k·p interpolation between the k-points) on 16 vCPUs.", "Together these used 26 vCPU-hours."]}}